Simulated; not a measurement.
{"formula": "Zr6RhPt", "space_group": "I4/mmm", "property": "plasma frequency and Fermi velocity", "method": {"name": "r²SCAN", "program": "The DFT code and BoltzTraP2 26.3.1", "known_error": "In our tests on 28 metals, its plasma frequencies missed the measured ones by 13% in the median and were mostly too high, most of all in the magnets Fe and FeSn, at 1.7 and 2.6 times the measured."}, "notes": ["BoltzTraP2 interpolated the bands from 739 irreducible k-points. The sums over the Fermi surface are at 300 K, without spin–orbit coupling. The plasma frequency is Drude's, unscreened. All electrons are taken to have one mean free path λ, which isn't calculated. Correlations that make electrons heavier are left out."], "values": {"plasma_frequency_eV": 4.12, "rms_fermi_velocity_1e5_m_per_s": 4.18, "resistivity_times_mean_free_path_1e-16_ohm_m2": 12.8, "lowest_plasma_frequency_eV": 3.69, "highest_plasma_frequency_eV": 4.31, "resistivity_times_mean_free_path_along_best_axis_1e-16_ohm_m2": 11.8, "resistivity_times_mean_free_path_along_worst_axis_1e-16_ohm_m2": 15.6}, "structure": {"cell": {"a": 4.723, "c": 14.673}, "sites": [["Zr", "4e", 0, 0, 0.2492], ["Zr", "8g", 0, 0.5, 0.1104], ["Rh", "2a", 0, 0, 0], ["Pt", "2b", 0, 0, 0.5]], "relaxed_in": "r²SCAN", "starting_structure": "a calculated one from the Alexandria database"}, "ground_state": {"method": "r²SCAN", "program": "dft", "energy_above_hull_meV_per_atom": 43, "magnetic_order": "none"}, "notes_on_the_results": {"notes": ["The plasma frequency is 4.31 eV in the ab plane and 3.69 along c, with a root mean square of 4.12. On their own k-mesh, these sums have 0.76 states per eV and atom at the Fermi level.", "The resistivity times λ is 11.8 × 10⁻¹⁶ Ω m² in the ab plane and 15.6 along c, with a harmonic mean of 12.8."]}, "run_times": {"this_property": ["r²SCAN single point with band energies, 2 runs (8 atoms, 288 k-points): 14 s (bands at 60 k-points) and 20 s (bands at 117 k-points) on 4 vCPUs (AMD EPYC).", "r²SCAN single point with band energies, 5 runs (8 atoms, 288 k-points): from 11 s (bands at 338 k-points) to 14 s (bands at 320 k-points) on 16 vCPUs (AMD EPYC), summing to 63 s.", "BoltzTraP2, band interpolation and Boltzmann transport, 4 runs (8 atoms, 7 bands): from 3 s (60 irreducible k-points) to 9 s (739 irreducible k-points) on 4 vCPUs (AMD EPYC), summing to 24 s.", "Together these used 21 vCPU-minutes."]}}